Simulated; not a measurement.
{"formula": "C17H13BF2N2O", "space_group": "P-1", "property": "refractive index and optical absorption", "method": {"name": "r²SCAN+rVV10 by independent particles, moved to HSE06's gap, without excitons, local fields, phonons or spin–orbit coupling", "program": "dft", "known_error": "In our tests on three crystals of molecules or rare-gas atoms the refractive index was 6 to 9% too high, partly because their relaxed cells are denser than the measured ones."}, "notes": ["Local fields, which are strong in a molecule or a molecular ion, would lower the index most along its bonds, and can halve the birefringence, though they hardly changed a carbonate's.", "The onsets rest on HSE06's gap, which is too narrow in such crystals, and leave out excitons, which lower a real edge and so take back much of that error, or reverse it. In our two tests, that gap lay 0.3 and 0.4 eV above the measured edge of absorption.", "Coordinates of k are in the reciprocal axes of the conventional cell."], "caution": "The crystal's structure or ground state is in some doubt; see the notes after the results.", "values": {"refractive_index_at_long_wavelengths": 1.97, "electronic_permittivity": 3.86, "refractive_index_at_589_nm": 2.26, "refractive_index_at_589_nm_by_polarisation": {"at 11° from a": 1.53, "at 44° from c": 2.0, "at 37° from b": 2.99}, "birefringence_at_long_wavelengths": 0.863, "birefringence_at_589_nm": 1.463, "abbe_number": null, "onset_of_direct_absorption_at_1_per_μm_eV": 2.51, "onset_above_band_gap_eV": 0.03, "onset_of_direct_absorption_at_10_per_μm_eV": 2.51, "direct_absorption_at_589_nm_per_μm": 0, "efficiency_of_an_ideal_solar_cell_0.5_μm_thick_by_direct_absorption_percent": 12.1}, "structure": {"cell": {"a": 6.969, "b": 9.918, "c": 10.313, "alpha": 86.18, "beta": 70.38, "gamma": 86.04}, "sites": [["C", "2i", 0.1124, 0.2153, 0.4571], ["C", "2i", 0.1368, 0.1164, 0.3633], ["C", "2i", 0.1497, 0.3489, 0.4106], ["C", "2i", 0.1963, 0.15, 0.2217], ["C", "2i", 0.2112, 0.3838, 0.2701], ["C", "2i", 0.2181, 0.0427, 0.126], ["C", "2i", 0.2342, 0.2852, 0.1761], ["C", "2i", 0.2468, 0.5863, 0.9184], ["C", "2i", 0.2667, 0.0626, 0.9858], ["C", "2i", 0.2659, 0.4863, 0.8279], ["C", "2i", 0.2698, 0.7216, 0.8685], ["C", "2i", 0.2853, 0.9543, 0.8997], ["C", "2i", 0.3067, 0.5164, 0.6867], ["C", "2i", 0.3125, 0.7526, 0.7258], ["C", "2i", 0.3284, 0.6484, 0.6364], ["C", "2i", 0.3397, 0.9782, 0.7519], ["C", "2i", 0.3953, 0.1155, 0.6877], ["H", "2i", 0.0652, 0.1885, 0.5666], ["H", "2i", 0.1119, 0.0118, 0.398], ["H", "2i", 0.1321, 0.4262, 0.4838], ["H", "2i", 0.2134, 0.5609, 0.0269], ["H", "2i", 0.2433, 0.4877, 0.2343], ["H", "2i", 0.2467, 0.3824, 0.8665], ["H", "2i", 0.2656, 0.1883, 0.7216], ["H", "2i", 0.2865, 0.3132, 0.067], ["H", "2i", 0.2941, 0.1626, 0.9385], ["H", "2i", 0.3201, 0.4353, 0.6184], ["H", "2i", 0.3588, 0.6764, 0.5282], ["H", "2i", 0.4455, 0.1099, 0.5761], ["H", "2i", 0.4816, 0.848, 0.2826], ["B", "2i", 0.2134, 0.7951, 0.112], ["O", "2i", 0.187, 0.9203, 0.1845], ["N", "2i", 0.2545, 0.8264, 0.9535], ["N", "2i", 0.3475, 0.8811, 0.671], ["F", "2i", 0.0368, 0.7247, 0.1694], ["F", "2i", 0.3788, 0.7176, 0.1284]], "relaxed_in": "r²SCAN+rVV10", "starting_structure": "a measured one from the Crystallography Open Database"}, "ground_state": {"method": "r²SCAN+rVV10", "program": "dft", "energy_above_hull_meV_per_atom": 190, "magnetic_order": "none"}, "notes_on_the_results": {"notes": ["Every transition is moved up by 0.56 eV, which makes the least direct gap 2.51 eV, as in HSE06. The band gap in HSE06 is 2.48 eV, and without phonons nothing is absorbed between the two.", "The transition across r²SCAN+rVV10's least direct gap, at a point near k = (0.28, −0.29, 0), is weak: its Kane energy 2|p|²/m is 0.44 eV, as a mean over polarisations. The first transition at that point whose mean Kane energy is 1 eV or more lies 0.31 eV higher. But absorption is strong just above that gap, so the transition across the least direct gap doesn't describe the edge.", "Some polarisation reaches 1 per μm at 2.51 eV, and at 3.61 eV all of them do, a spread of 1.10 eV. The first polarisation lies at 34° from b and the last at 29° from a, 73° apart.", "Up to 10 eV, the mean ε₂, smoothed by 0.1 eV, has 5 peaks, of which the lowest in energy and the most prominent are 5.8 at 2.8 eV, 2.0 at 4.0 eV, 3.3 at 4.8 eV and 3.6 at 6.0 eV.", "The mean index rises by 0.9730 from 656 to 486 nm, for an Abbe number of 1.3, which doesn't count, since the crystal absorbs at or near those wavelengths.", "Sunlight (AM1.5G) offers 6.5 mA/cm² above the band gap of 2.48 eV, of which a film 500 nm thick on a mirror, with no reflection at its front, absorbs 6.0. With only the radiative loss of a perfect absorber with that gap, a film's efficiency would be 12.1%.", "The remaining notes are on the crystal's structure and ground state.", "In our tests on crystals of molecules, so narrow a gap in r²SCAN+rVV10 was typically 25 to 40% narrower than HSE06's, which may itself be too narrow."]}, "run_times": {"this_property": ["HSE06 single point with band energies (72 atoms, 18 k-points, bands at 7 k-points): 51 s on 32 vCPUs (Intel Xeon).", "r²SCAN+rVV10 single point with independent-particle optics (72 atoms, 32 k-points, 281 bands, k·p interpolation between the k-points): 41 s on 16 vCPUs (AMD EPYC).", "r²SCAN+rVV10 single point with independent-particle optics (72 atoms, 32 k-points, 1 k-point for the optics, 92 empty bands): 28 s on 16 vCPUs (AMD EPYC).", "Together these used 46 vCPU-minutes."]}}